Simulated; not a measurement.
{"formula": "MnF2", "space_group": "P4_2/mnm", "property": "lattice thermal conductivity", "of": {"temperature_K": 300}, "method": {"name": "the phonons' Boltzmann equation with three-phonon, four-phonon and isotope scattering but none by spins, and wave-like tunnelling between branches, on forces from r²SCAN+U", "program": "The DFT code, phono3py 4.13 and FourPhonon 1.3, with our own scripts for the force constants", "known_error": "In our test of r²SCAN near 300 K on 44 crystals that are bonded in three dimensions, it lay typically 13% above single crystals' measured values and 50% above polycrystals', and one in ten was off by a factor of 2. None of those was a metal or a magnet, or held hydrogen."}, "notes": ["The conductivity is a mean over directions, for the perfect lattice as it is at 0 K, whether or not that survives to this temperature.", "The force constants were fitted to the forces in 108 randomly displaced supercells, with Born charges found by perturbation theory with PBEsol+U, on the crystal as relaxed in that, with a U of 3.9 eV on Mn.", "The forces are those of the antiferromagnetic state that was calculated, at 0 K. Heat that the spins carry is left out, and so is their scattering of phonons. That scattering would lower the lattice's part, above all where the spins are disordered. In our test at 300 K, MnF₂, MnO and MnTe, and NiO and Fe₂O₃ with a U, came out at 0.7 to 1.4 times their measured conductivities, but Cr₂O₃ at 3.4 times.", "The strongest bonds set the cubic forces' share, which says little of a loosely held atom.", "The carriers' medians are weighted by the heat that each mode carries, and that of the free path needn't be the product of the other two. These medians follow whichever modes still carry the heat, so more scattering can raise them.", "Branches are counted from the lowest at each wavevector.", "The phonons' mesh has 2,057 wavevectors, and a listed mode's share of the heat is that of all its equivalent wavevectors together. The modes nearest Γ also stand for the longer waves that the mesh misses, so their shares, and those of the lowest frequencies, depend on the mesh. The four-phonon rates are sampled at random, so the lifetime and share of a mode that is scattered mostly that way can be far off.", "Tunnelling between branches is in the conductivity, and is left out of the shares of the heat and of the medians.", "The grains' walls are taken to scatter every phonon. The values by axis within one grain have the bulk crystal's tunnelling.", "The heat capacity and the diffusivity too are the vibrations' alone.", "Wavevectors q are in the reciprocal axes of the conventional cell.", "The remaining notes are on the crystal's structure and ground state.", "In our tests on five chlorides and bromides, the gap in r²SCAN with a U was up to 1.5 eV too narrow. We have tested no fluoride, whose gap may be several eV too narrow.", "r²SCAN+U can choose the wrong magnetic order, or give one to a crystal that really has none."], "structure": {"cell": {"a": 4.887, "c": 3.319}, "sites": [["Mn", "2a", 0, 0, 0], ["F", "4f", 0.3051, 0.3051, 0]], "relaxed_in": "r²SCAN+U (U = 1.7 eV on Mn)", "starting_structure": "a measured one from the Crystallography Open Database"}, "values": {"conductivity_W_per_m_K": 7.2, "conductivity_by_axis_W_per_m_K": {"a": 6.3, "b": 6.3, "c": 9.0}, "isotopically_pure_conductivity_W_per_m_K": 7.2, "conductivity_in_100_nm_grains_W_per_m_K": 5.9, "conductivity_by_axis_within_one_100_nm_grain_W_per_m_K": {"a": 5.0, "b": 5.0, "c": 7.5}, "frequency_below_which_heat_is_carried_in_100_nm_grains_cm-1": {"50%": 96, "90%": 226}, "percent_of_heat_by_the_lowest_three_branches_in_100_nm_grains": 51, "lattice_thermal_diffusivity_mm2_per_s": 2.6, "isochoric_heat_capacity_MJ_per_m3_K": 2.76, "heat_carriers": {"median_free_path_nm": 11, "median_speed_km_per_s": 2.7, "median_lifetime_ps": 3.8, "percent_of_heat_capacity_that_carries_half_the_heat": 3.7}, "frequency_below_which_heat_is_carried_cm-1": {"50%": 84, "90%": 201}, "percent_of_heat_by_frequency_cm-1": {"0 to 50": 25, "50 to 100": 36, "100 to 150": 17, "150 to 200": 12, "200 to 250": 5, "250 to 300": 3, "over 300": 3}, "percent_of_heat_by_branch": {"1": 28, "2": 22, "3": 8, "4": 13, "5": 5, "6": 4, "7 to 18": 20}, "modes_that_carry_the_most_heat": [{"branch": 1, "at": "q = (1/11, 0, 1/17)", "equivalent_wavevectors": 8, "frequency_cm-1": 23, "speed_km_per_s": 2.7, "lifetime_ps": 71, "percent_of_heat": 2.4}, {"branch": 1, "at": "q = (1/11, 0, 0)", "equivalent_wavevectors": 4, "frequency_cm-1": 17, "speed_km_per_s": 2.7, "lifetime_ps": 92, "percent_of_heat": 1.9}, {"branch": 1, "at": "q = (2/11, 1/11, 0)", "equivalent_wavevectors": 8, "frequency_cm-1": 35, "speed_km_per_s": 5.1, "lifetime_ps": 16, "percent_of_heat": 1.5}, {"branch": 2, "at": "q = (1/11, 0, 1/17)", "equivalent_wavevectors": 8, "frequency_cm-1": 31, "speed_km_per_s": 3.8, "lifetime_ps": 22, "percent_of_heat": 1.4}, {"branch": 2, "at": "q = (1/11, 1/11, 1/17)", "equivalent_wavevectors": 8, "frequency_cm-1": 35, "speed_km_per_s": 3.4, "lifetime_ps": 28, "percent_of_heat": 1.4}, {"branch": 1, "at": "q = (2/11, 1/11, 1/17)", "equivalent_wavevectors": 16, "frequency_cm-1": 34, "speed_km_per_s": 3.2, "lifetime_ps": 17, "percent_of_heat": 1.3}, {"branch": 3, "at": "q = (1/11, 0, 0)", "equivalent_wavevectors": 4, "frequency_cm-1": 32, "speed_km_per_s": 5.1, "lifetime_ps": 18, "percent_of_heat": 1.3}, {"branch": 2, "at": "q = (1/11, 0, 0)", "equivalent_wavevectors": 4, "frequency_cm-1": 26, "speed_km_per_s": 4.2, "lifetime_ps": 24, "percent_of_heat": 1.2}], "heat_capacity_weighted_anharmonic_linewidth_percent_of_frequency": 3.3, "cubic_forces_at_classical_thermal_displacements_percent_of_harmonic": 23, "four_phonon_percent_of_heat_carrying_phonons_scattering": 16, "tunnelling_percent_of_conductivity": 5}, "measured": ["Measured: thermal conductivity 7.7 W/(m K) (single crystal, along a, 300 K)."], "ground_state": {"method": "r²SCAN+U", "program": "dft", "energy_above_hull_meV_per_atom": 0, "magnetic_order": "antiferromagnetic"}, "notes_on_the_results": {"notes": ["The conductivity would be 22% higher without four-phonon scattering, and unchanged in the relaxation-time approximation.", "Our own correction for the longest sound waves, which phono3py's mesh samples poorly, gives 6% of the conductivity.", "Tunnelling isn't calculated again for the mean values without four-phonon scattering, with one isotope of each element and in grains, but is held at 0.36 W/(m K).", "By the fitted force constants, the lowest optical mode at Γ is 51 cm⁻¹, moving the atoms mostly perpendicular to c, with 100% of its kinetic energy on F; and the lowest mode of the waves that double the cell, at M, is 55 cm⁻¹, moving the atoms mostly perpendicular to c, with 77% of its kinetic energy on Mn and 23% on F.", "A separate calculation of its harmonic spectrum, by frozen waves, found no imaginary mode at its own wavevectors."]}, "run_times": {"this_property": ["Drawing of randomly displaced supercells: 1 s on 4 vCPUs (AMD EPYC).", "r²SCAN+U single point, 88 runs (spin-polarised): from 10 s (18 atoms, 12 k-points) to 2.1 min (24 atoms, 18 k-points) on 4 vCPUs (Intel Xeon), summing to 67 min.", "r²SCAN+U single point, 24 runs (30 atoms, spin-polarised): from 7 s to 34 s (both of those: 12 k-points) on 16 vCPUs (Intel Xeon), summing to 6.0 min.", "PBEsol+U single point, 2 runs (6 atoms, spin-polarised): 6 s (175 k-points) and 12 s (448 k-points) on 4 vCPUs (Intel Xeon).", "PBEsol+U relaxation (6 atoms, 175 k-points, spin-polarised, 5 steps): 18 s on 4 vCPUs (Intel Xeon).", "PBEsol+U single point with band energies, 2 runs (6 atoms, 448 k-points, spin-polarised): 16 s (bands at 39 k-points) and 22 s (bands at 141 k-points) on 4 vCPUs (Intel Xeon).", "PBEsol+U DFPT permittivity and Born charges with their ground state (6 atoms, 175 k-points, spin-polarised): 2.8 min on 4 vCPUs (Intel Xeon).", "phono3py and FourPhonon, phonon Boltzmann transport with three-phonon scattering and randomly sampled four-phonon processes, after a fit of force constants to given forces (6 atoms, 2,057 three-phonon q-points): 4.8 min on 16 vCPUs (AMD EPYC).", "Together these used 7.7 vCPU-hours."]}}